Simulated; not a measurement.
{"formula": "K2Y2NpO6", "space_group": "C2/m", "property": "effective masses", "method": {"name": "r²SCAN without spin–orbit coupling or phonons, as the bare bands' conductivity masses, averaged over each edge's carriers at 300 K", "program": "The DFT code and BoltzTraP2 26.3.1"}, "notes": ["A carrier's mass is the harmonic mean over directions.", "The distance to the next band is the least at one k-point, among the states within 0.1 eV of the edge.", "The masses are averaged over magnetic domains.", "The moments are held in their order, which a real crystal may have lost at 300 K. Another order, even of nearly the same energy, can halve or double a heavy mass.", "Values are capped at 50 mₑ. A heavier mass is only rough, and the interpolation's noise can make it far too light.", "In reality an actinide's 5f bands are much changed by spin–orbit coupling and by correlation, which are left out, so the figures for any edge that is made of them are only a rough guide.", "The remaining notes are on the crystal's structure and ground state.", "A partly filled 5f shell has several states in r²SCAN, and a calculation can end in one that is up to 0.1 eV per atom above the lowest, with another gap and another ranking of the magnetic orders.", "The ground state's moments on neptunium are the spins alone, without the orbital moments that spin–orbit coupling brings. The real moments on neptunium, and their order, may be quite different, or they may vanish.", "r²SCAN puts the filled 5f levels of neptunium too high and the empty ones too low, so the real gap may be much wider than r²SCAN's, as it was by 1.5 to 2 eV in our tests of three dioxides.", "With spin–orbit coupling a gap in r²SCAN is usually too narrow, so it needn't be nearer the real one than the gap without.", "r²SCAN can choose the wrong magnetic order, or give one to a crystal that really has none."], "caution": "Some of these results are doubtful; see the notes after them.", "values": {"electron_mass_mₑ": 10, "electron_masses_by_direction_mₑ": {"along b": 5.7, "along a": 9.3, "normal to the ab plane": "over 50"}, "electron_density_of_states_mass_mₑ": 10, "effective_density_of_conduction_states_at_300_K_per_cm3": 8e+20, "distance_to_the_next_conduction_band_of_its_spin_eV": 0.04, "hole_mass_mₑ": 25, "hole_masses_by_direction_mₑ": {"along b": 12, "at 2° from a": 32, "at 2° from the normal to the ab plane": "over 50"}, "hole_density_of_states_mass_mₑ": 15, "effective_density_of_valence_states_at_300_K_per_cm3": 1.4e+21, "distance_to_the_next_valence_band_of_its_spin_eV": 0.07}, "structure": {"cell": {"a": 6.02, "b": 10.409, "c": 6.605, "beta": 107.91}, "sites": [["K", "4g", 0, 0.1702, 0], ["Y", "4h", 0, 0.3346, 0.5], ["Np", "2c", 0, 0, 0.5], ["O", "4i", 0.2631, 0, 0.3261], ["O", "8j", 0.2196, 0.1686, 0.6745]], "relaxed_in": "r²SCAN", "starting_structure": "a calculated one from the Alexandria database"}, "ground_state": {"method": "r²SCAN", "program": "dft", "energy_above_hull_meV_per_atom": 53, "magnetic_order": "antiferromagnetic", "kind_of_order_is_decided_in_this_method": false}, "notes_on_the_results": {"notes": ["Electrons: 5.67 mₑ along b, 9.27 along a and 58 normal to the ab plane, with a harmonic mean of 9.95. Their density-of-states mass, with all bands and valleys, is 10.0 mₑ. At the edge's own wavevector, the next band of its spin lies 0.21 eV higher. Among the states within 0.1 eV of the edge, that vertical distance falls to about 0.04 eV.", "Holes: 11.5 mₑ along b, 32.4 at 2° from a and 560 at 2° from the normal to the ab plane, with a harmonic mean of 25.0. Their density-of-states mass, with all bands and valleys, is 14.9 mₑ. At the edge's own wavevector, the next band of its spin lies 0.15 eV lower. Among the states within 0.1 eV of the edge, that vertical distance falls to about 0.07 eV.", "The gap of these bands, 1.61 eV, is well under HSE06's, 3.61, so their edges may be other states than the real ones, or have other shapes.", "The magnetic cell is twice as large as the crystal's primitive cell. That folds the bands, so the next band can be the same one, brought from another wavevector.", "The remaining notes are on the crystal's structure and ground state.", "Its orders lie further apart than couplings of spins could put them, mostly by their fillings of the 5f orbitals, so the order is in doubt."], "on_the_method": {"known_error": "We have no test on magnets or on bands as narrow as its electrons' and holes', whose masses depend strongly on the functional, and whose real carriers often hop as small polarons."}}, "run_times": {"this_property": ["r²SCAN single point with band energies, 4 runs (22 atoms, 100 k-points, spin-polarised): from 1.9 min (bands at 71 k-points) to 4.6 min (bands at 320 k-points) on 16 vCPUs, summing to 13 min.", "BoltzTraP2, band interpolation and Boltzmann transport (22 atoms, 14 bands, 335 irreducible k-points): 7 s on 4 vCPUs (AMD EPYC).", "Together these used 3.5 vCPU-hours."]}}